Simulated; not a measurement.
{"formula": "Ba2MnMoO6", "space_group": "R-3m", "property": "effective masses", "method": {"name": "r²SCAN+U without spin–orbit coupling or phonons, as the bare bands' conductivity masses, averaged over each edge's carriers at 300 K", "program": "The DFT code and BoltzTraP2 26.3.1"}, "notes": ["A carrier's mass is the harmonic mean over directions.", "The distance to the next band is the least at one k-point, among the states within 0.1 eV of the edge.", "The masses are averaged over magnetic domains.", "The moments are held in their order, which a real crystal may have lost at 300 K. Another order, even of nearly the same energy, can halve or double a heavy mass.", "These masses can depend strongly on the U, and with the same U two codes differed by a quarter in one of our tests. Real carriers in such a crystal may hop as small polarons, which are left out.", "The remaining notes are on the crystal's structure and ground state.", "In our tests on oxides of divalent Mn or Ni, the gap in r²SCAN with a U was mostly too narrow, by up to 1.8 eV.", "r²SCAN+U can choose the wrong magnetic order, or give one to a crystal that really has none."], "caution": "Some of these results are doubtful; see the notes after them.", "values": {"electron_mass_mₑ": 1.8, "electron_masses_by_direction_mₑ": {"in the ab plane": 1.8, "along c": 1.9}, "electron_density_of_states_mass_mₑ": 1.7, "effective_density_of_conduction_states_at_300_K_per_cm3": 5.8e+19, "distance_to_the_next_conduction_band_of_its_spin_eV": 0.05, "hole_mass_mₑ": 4.5, "hole_masses_by_direction_mₑ": {"in the ab plane": 3.6, "along c": 8.5}, "hole_density_of_states_mass_mₑ": 5.6, "effective_density_of_valence_states_at_300_K_per_cm3": 3.3e+20, "distance_to_the_next_valence_band_of_its_spin_eV": 0.01}, "structure": {"cell": {"a": 5.856, "c": 28.857}, "sites": [["Ba", "6c", 0, 0, 0.1288], ["Ba", "6c", 0, 0, 0.2809], ["Mn", "6c", 0, 0, 0.4036], ["Mo", "3a", 0, 0, 0], ["Mo", "3b", 0, 0, 0.5], ["O", "18h", 0.154, 0.846, 0.0385], ["O", "18h", 0.1537, 0.8463, 0.4606]], "relaxed_in": "r²SCAN+U (U = 1.7 eV on Mn and 2.7 eV on Mo)", "starting_structure": "a calculated one from the Alexandria database"}, "ground_state": {"method": "r²SCAN+U", "program": "dft", "energy_above_hull_meV_per_atom": 52, "magnetic_order": "antiferromagnetic"}, "notes_on_the_results": {"notes": ["The magnetic cell is twice as large as the crystal's primitive cell. That folds the bands, so the next band can be the same one, brought from another wavevector.", "The remaining notes are on the crystal's structure and ground state.", "The crystal lies 52 meV per atom above another structure of this formula, a measured one (COD 7222334) in space group Fm-3m.", "In rougher runs, whose k-points may differ, another magnetic order lies only 1.6 meV per Mn above the one that is given, and has a gap in r²SCAN+U that is about 0.4 eV wider."], "on_the_method": {"known_error": "We have no test on magnets or on bands as narrow as its holes', whose masses depend strongly on the functional and the U, and whose real carriers often hop as small polarons."}}, "run_times": {"this_property": ["r²SCAN+U single point with band energies, 5 runs (40 atoms, 100 k-points, spin-polarised): from 53 s (bands at 33 k-points) to 4.9 min (bands at 320 k-points) on 16 vCPUs, summing to 17 min.", "BoltzTraP2, band interpolation and Boltzmann transport (40 atoms, 20 bands, 487 irreducible k-points): 9 s on 4 vCPUs (AMD EPYC).", "Together these used 4.5 vCPU-hours."]}}